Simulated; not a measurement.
{"film": "amorphous Ga–Zn oxide (Ga:Zn = 5:1)", "defect": "one H in an oxygen vacancy", "method": "Plane-wave PAW DFT in VASP 6.6.1, with the potentials In_d, Ga_d_GW, Zn, O and H, at 450 eV, in a periodic amorphous cell of about 72 metal atoms, made self-consistent at the one k-point (¼, ¼, ¼). Each run begins with a rough one in PBEsol, which in a charged cell gives a BRMIX warning, as it starts from neutral atoms. Every run is a single point at a structure that r²SCAN relaxed in our DFT code, in a cell that a learned potential had quenched. A defect's structure is a minimum from a search about one site. It needn't be the lowest there, nor its charge the stable one. The cell has one defect for about 100 O, and a uniform background cancels any charge. Its O are matched to the perfect film's by the least movement, which also names any vacant site, and a distance from the defect is from the nearest of that site and its H. r²SCAN and LAK are meta-GGAs, and HSE06 is a screened hybrid. A quadrupole coupling, as NMR sees it, is C_Q = eQV_zz/h, where V_zz is the largest principal value in size of the electric field gradient at the nucleus, with the atoms at rest and no spin. η is that tensor's asymmetry, from 0 to 1, and near 1 the sign of C_Q means little. Q is 2.85783 for ²H, −25.58 for ¹⁷O, 772 for ¹¹⁵In, 107 for ⁷¹Ga and 122 for ⁶⁷Zn, in mb (Pyykkö, Mol. Phys. 116, 1328, 2018), the last good to 8%. The cores are frozen, so their polarisation is left out. The atoms described are any H, any hydroxyl's O, the nearest metal to any H on metal and, where electrons are trapped, the nearby metal or pair of metals whose spheres gain most s electrons in r²SCAN. Beside an H, those must also match the metals that hold the electrons in our DFT code. If that leaves no O or no metal, the most changed one is added, which is that within 4 Å whose 1s level the defect moves most, up or down. In, Ga and Zn count as bonded to O within 2.65, 2.35 and 2.5 Å, and to H within 2.45, 2.2 and 2.25, and H to O within 1.3.", "film's_making": "The film is modelled by 8 cubic, periodic and stoichiometric cells of 174 atoms, with no surface and no hydrogen of their own. A learned potential cooled each from a melt, at 10 K/ps from 1,900 to 700 K, at no pressure. r²SCAN relaxed the cells to zero pressure, though a cube keeps a shear stress of about 1 GPa, and aged them: it put a vacancy (neutral, and +2) or a proton at each O, or a hydride beside each metal atom, relaxed, undid that and relaxed again, and kept any form that was over 0.04 eV lower with no O–O or metal–metal bond. A wider search can still find lower ones. A sputtered or ALD film isn't made so, and its structure may differ.", "known_errors": "Against PySCF's r²SCAN with all electrons in 11 small molecules, the gradients at In, Ga and Zn were on average 10 to 12% too small with the usual potentials, and 2 to 4% with semicore ones, which free the next s and p shells. With either they were about 4% too small at O, and 3% too large at H. In four cells of amorphous InGaZnO₄, semicore potentials raised In's by 10%, Ga's by 9% and Zn's by 4%. No value here is corrected for that. In five defects' cells with the usual potentials, a cutoff of 600 eV or four k-points moved an element's in r²SCAN by under 1% on average. No larger cell was tried, and no second code has repeated a film.", "lab_check": "Against seven measured couplings of Zn, Ga and O in crystalline oxides and hydroxides, r²SCAN's median miss was 20%, which misses our bar of 15%, LAK's 20% and HSE06's 18%. r²SCAN's were 20 to 26% too small at three Ga, 43% at the one Zn, and up to 17% too large at three O. With semicore potentials, which we tried afterwards, its median miss was 18%. We found none at In or H, or in a film.", "series": "Quadrupole couplings: single H atoms in oxygen vacancies in amorphous Ga–Zn oxide (Ga:Zn = 5:1)", "cell": {"name": "cell 3, site 92", "atoms_with_no_defect": "Ga60 Zn12 O102", "side_Å": 12.83, "film's_density_g/cm³": 5.2}, "charge": "−1", "hydrogen_is": "H on metal", "metals_about_the_vacant_site_in_the_perfect_film": "Ga3", "atoms_within_4_Å_of_the_defect_or_described_below,_by_their_numbers_in_this_cell,_xyz_in_Å": "the vacant site: -0.28 0.86 -0.04; H 173: 0.00 0.00 0.00; Ga 48: 1.17 -0.64 0.79; Ga 40: -1.82 1.06 0.32; Ga 33: -0.57 2.61 -1.20; O 115: -1.89 -0.11 1.90; O 159: 1.24 3.02 -0.65; O 83: -2.73 0.04 -1.04; O 92: 0.96 0.03 2.59; O 163: 1.20 -2.46 0.56; O 134: 2.84 -0.13 0.21; O 112: 1.58 0.64 -2.33; Zn 68: 2.67 1.64 -0.88; O 89: -0.24 -2.20 -2.37; O 135: -3.18 2.13 1.07; Ga 52: 0.69 -0.80 -3.19; Ga 14: -0.67 -0.40 3.32; O 73: -0.78 0.35 -3.54; Zn 62: 0.70 -3.38 -1.08; Ga 34: -2.43 0.36 -2.91; O 129: -2.05 3.78 -1.38; O 153: -0.04 3.13 -3.10; Zn 63: 0.46 -3.20 2.14", "about_this_form": ["Its H is bonded as at charge +1, and metals nearby trap the two further electrons. Except in Ga-rich films with no In, such forms nearly always lie over their site's form at +1 in HSE06, even with the Fermi level at the conduction edge."], "nuclei": [{"nucleus": "²H of atom 173", "is": "an H on metal", "neighbours_(and_how_many_O_each_metal_has)": "Ga at 1.55 Å (3 O), Ga at 2.13 Å (3 O); nearest O at 2.69 and 2.76 Å", "C_Q_MHz": {"r²SCAN": 0.084, "LAK": 0.087, "HSE06": 0.085}, "η": {"r²SCAN": 0.1, "LAK": 0.1, "HSE06": 0.1}}, {"nucleus": "¹⁷O of atom 73", "is": "the most changed O within 4 Å", "neighbours_(and_how_many_O_each_metal_has)": "Ga at 1.77 Å (4 O), Ga at 1.90 Å (5 O)", "from_the_defect_Å": 3.57, "in_the_perfect_film": "Ga at 1.78 Å (4 O), Ga at 1.99 Å (6 O), Ga at 2.09 Å (5 O)", "moved_from_there_Å": 0.76, "in_the_perfect_film_in_r²SCAN": {"C_Q_MHz": 5.88, "η": 0.33}, "C_Q_MHz": {"r²SCAN": -6.64, "LAK": -6.3, "HSE06": -6.83}, "η": {"r²SCAN": 0.28, "LAK": 0.26, "HSE06": 0.29}}, {"nucleus": "⁷¹Ga of atom 48", "is": "the nearest metal to an H on metal", "neighbours": "O at 1.83, 1.84 and 1.93 Å; H at 1.55 Å; nearest metal Zn at 2.97 Å", "from_the_defect_Å": 1.55, "in_the_perfect_film": "O at 1.83, 1.84, 1.90 and 1.90 Å; nearest metal Zn at 3.16 Å", "moved_from_there_Å": 0.4, "in_the_perfect_film_in_r²SCAN": {"C_Q_MHz": 12.5, "η": 0.64}, "C_Q_MHz": {"r²SCAN": -21.5, "LAK": -21.3, "HSE06": -21.9}, "η": {"r²SCAN": 0.86, "LAK": 0.87, "HSE06": 0.87}}, {"nucleus": "⁷¹Ga of atom 33", "is": "a metal with a share of the trapped electrons", "neighbours": "O at 1.90, 1.93 and 2.04 Å; nearest metal Ga at 2.51 Å", "from_the_defect_Å": 2.11, "in_the_perfect_film": "O at 1.97, 1.97, 1.99, 2.01, 2.06 and 2.20 Å; nearest metal Ga at 2.77 Å", "moved_from_there_Å": 0.76, "s_electrons_gained_in_r²SCAN": 0.19, "in_the_perfect_film_in_r²SCAN": {"C_Q_MHz": -8.1, "η": 0.79}, "C_Q_MHz": {"r²SCAN": 33.4, "LAK": 34.3, "HSE06": 34.6}, "η": {"r²SCAN": 0.23, "LAK": 0.28, "HSE06": 0.25}}, {"nucleus": "⁷¹Ga of atom 40", "is": "a metal with a share of the trapped electrons", "neighbours": "O at 1.89, 1.93 and 1.96 Å; H at 2.13 Å; nearest metal Ga at 2.51 Å", "from_the_defect_Å": 1.59, "in_the_perfect_film": "O at 1.82, 1.82, 1.86 and 1.88 Å; nearest metal Ga at 3.13 Å", "moved_from_there_Å": 0.43, "s_electrons_gained_in_r²SCAN": 0.07, "in_the_perfect_film_in_r²SCAN": {"C_Q_MHz": -20.5, "η": 0.52}, "C_Q_MHz": {"r²SCAN": -20.6, "LAK": -21.8, "HSE06": -21.7}, "η": {"r²SCAN": 0.71, "LAK": 0.68, "HSE06": 0.68}}], "other_atoms_within_4_Å": {"columns": "the atom (and its neighbours), its distance from the defect in Å, C_Q in MHz in the perfect film in r²SCAN, the same here in r²SCAN, LAK and HSE06, and η here in r²SCAN", "rows": ["O 115 (Ga3) 2.69 5.89 6.16 5.78 6.37 0.14", "O 159 (Ga2Zn) 2.71 5.62 5.79 5.43 5.93 0.43", "O 83 (Ga3) 2.76 6.24 5.82 5.41 6.05 0.15", "O 92 (Ga3) 2.76 6.13 5.94 5.56 6.15 0.12", "O 163 (GaZn2) 2.79 5.75 4.91 4.55 5.10 0.56", "O 134 (Ga2Zn2) 2.85 -3.43 2.87 2.73 2.97 0.72", "O 112 (Ga2Zn, was Ga3Zn) 2.88 3.36 5.50 5.22 5.66 0.17", "Zn 68 (5 O) 3.17 -28.1 26.5 27.2 27.1 0.81", "O 89 (Ga2Zn) 3.24 6.05 5.93 5.49 6.15 0.45", "O 135 (Ga2Zn) 3.36 5.36 4.93 4.52 5.15 0.94", "Ga 52 (5 O) 3.36 15.8 11.4 11.3 11.5 0.58", "Ga 14 (4 O) 3.41 -20.4 -21.8 -21.7 -22.7 0.52", "Zn 62 (4 O) 3.61 19.6 15.6 15.7 15.7 0.63", "Ga 34 (4 O) 3.61 -22.5 -26.1 -26.2 -27.5 0.33", "O 129 (Ga2Zn) 3.66 6.12 4.37 4.00 4.54 0.30", "O 153 (Ga3) 3.81 4.99 5.85 5.50 6.03 0.41", "Zn 63 (5 O) 3.88 -19.7 -18.1 -18.4 -19.0 0.75"]}, "run_times": ["r²SCAN ground state, with core levels and field gradients, in VASP, 2 runs (174 atoms): 633 to 650 s each on 16 vCPUs (AMD EPYC, Intel Xeon).", "LAK ground state, with core levels and field gradients, in VASP (174 atoms): 491 s on 16 vCPUs (AMD EPYC).", "HSE06 ground state, with core levels and field gradients, in VASP (174 atoms): 3,075 s on 16 vCPUs (Intel Xeon)."]}